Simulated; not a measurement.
{"formula": "Mg2PdAu4Zn", "space_group": "P4/mmm", "property": "plasma frequency and Fermi velocity", "method": {"name": "r²SCAN", "program": "The DFT code and BoltzTraP2 26.3.1", "known_error": "In our tests on 28 metals, its plasma frequencies missed the measured ones by 13% in the median and were mostly too high, most of all in the magnets Fe and FeSn, at 1.7 and 2.6 times the measured."}, "notes": ["BoltzTraP2 interpolated the bands from 942 irreducible k-points. The sums over the Fermi surface are at 300 K, without spin–orbit coupling. The plasma frequency is Drude's, unscreened. All electrons are taken to have one mean free path λ, which isn't calculated. Correlations that make electrons heavier are left out."], "values": {"plasma_frequency_eV": 7.4, "rms_fermi_velocity_1e5_m_per_s": 10.6, "resistivity_times_mean_free_path_1e-16_ohm_m2": 9.91, "lowest_plasma_frequency_eV": 6.84, "highest_plasma_frequency_eV": 7.66, "resistivity_times_mean_free_path_along_best_axis_1e-16_ohm_m2": 9.41, "resistivity_times_mean_free_path_along_worst_axis_1e-16_ohm_m2": 11.1}, "structure": {"cell": {"a": 4.216, "c": 7.421}, "sites": [["Mg", "1a", 0, 0, 0], ["Mg", "1d", 0.5, 0.5, 0.5], ["Pd", "1b", 0, 0, 0.5], ["Au", "4i", 0, 0.5, 0.2411], ["Zn", "1c", 0.5, 0.5, 0]], "relaxed_in": "r²SCAN", "starting_structure": "a calculated one from the Open Quantum Materials Database"}, "ground_state": {"method": "r²SCAN", "program": "dft", "energy_above_hull_meV_per_atom": 51, "magnetic_order": "none"}, "notes_on_the_results": {"notes": ["The plasma frequency is 7.66 eV in the ab plane and 6.84 along c, with a root mean square of 7.40. On their own k-mesh, these sums have 0.31 states per eV and atom at the Fermi level.", "The resistivity times λ is 9.41 × 10⁻¹⁶ Ω m² in the ab plane and 11.1 along c, with a harmonic mean of 9.91."]}, "run_times": {"this_property": ["r²SCAN single point with band energies, 2 runs (8 atoms, 384 k-points): 17 s (bands at 72 k-points) and 17 s (bands at 147 k-points) on 4 vCPUs (AMD EPYC).", "r²SCAN single point with band energies, 5 runs (8 atoms, 384 k-points): from 10 s (bands at 320 k-points) to 17 s (bands at 942 k-points) on 16 vCPUs (AMD EPYC), summing to 58 s.", "BoltzTraP2, band interpolation and Boltzmann transport, 4 runs (8 atoms, 5 bands): from 12 s (72 irreducible k-points) to 16 s (147 irreducible k-points) on 4 vCPUs, summing to 57 s.", "Together these used 22 vCPU-minutes."]}}